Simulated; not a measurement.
{"film": "amorphous In–Ga oxide (In:Ga = 3:1)", "defect": "one added H", "method": "Plane-wave PAW DFT in VASP 6.6.1, with the potentials In_d, Ga_d_GW, Zn, O and H, at 450 eV, in a periodic amorphous cell of about 72 metal atoms, made self-consistent at the one k-point (¼, ¼, ¼). Each run begins with a rough one in PBEsol, which in a charged cell gives a BRMIX warning, as it starts from neutral atoms. Every run is a single point at a structure that r²SCAN relaxed in our DFT code, in a cell that a learned potential had quenched. A defect's structure is a minimum from a search about one site. It needn't be the lowest there, nor its charge the stable one. The cell has one defect for about 100 O, and a uniform background cancels any charge. Its O are matched to the perfect film's by the least movement, which also names any vacant site, and a distance from the defect is from the nearest of that site and its H. r²SCAN and LAK are meta-GGAs, and HSE06 is a screened hybrid. A shift is a core electron's binding energy, as XPS sees it, less its element's mean in the perfect cell. An initial-state shift has no hole, and is that of the depth of r²SCAN's 1s level, for the metals too. A shift with the hole comes from the cost in total energy of taking an electron from one atom's O 1s, In 3d, Ga 2p or Zn 2p shell and out of the cell, while the valence electrons relax, without spin, and the atoms and the other core electrons are held. That cost less the 1s level's depth is set against its mean over eight O, or two atoms of that metal, drawn at random from the perfect cell, and the difference is added to the initial-state shift. A defect's cell is aligned with the perfect one on the levels of the half of the atoms that lie furthest from the defect. The atoms described are any hydroxyl's O, the nearest metal to any H on metal and, where electrons are trapped, the nearby metal or pair of metals whose spheres gain most s electrons in r²SCAN. Beside an H, those must also match the metals that hold the electrons in our DFT code. If that leaves no O or no metal, the most changed one is added, which is that within 4 Å whose 1s level the defect moves most, up or down. In, Ga and Zn count as bonded to O within 2.65, 2.35 and 2.5 Å, and to H within 2.45, 2.2 and 2.25, and H to O within 1.3.", "film's_making": "The film is modelled by 8 cubic, periodic and stoichiometric cells of 180 atoms, with no surface and no hydrogen of their own. A learned potential cooled each from a melt, at 10 K/ps from 1,900 to 700 K, at no pressure. r²SCAN relaxed the cells to zero pressure, though a cube keeps a shear stress of about 1 GPa, and aged them: it put a vacancy (neutral, and +2) or a proton at each O, or a hydride beside each metal atom, relaxed, undid that and relaxed again, and kept any form that was over 0.04 eV lower with no O–O or metal–metal bond. A wider search can still find lower ones. A sputtered or ALD film isn't made so, and its structure may differ.", "known_errors": "An initial-state shift can have the wrong sign beside a defect: in our first 450 or so defects, r²SCAN's hole added 0.4 to 1.0 eV at a hydroxyl, and took 0.3 to 1.0 eV from a metal with trapped electrons, 0.2 ± 0.1 from a hydride's metal and 0.1 ± 0.2 from an O beside a vacancy. Beside a charged defect that was alone, with no free carriers, the shifts would be roughly 0.2 eV higher for each positive charge and lower for each negative one, which can be 100% of them, and that isn't added. The few drawn atoms leave the zero of the shifts with a hole unsure by about 0.04 eV, or 8% of a shift of 0.5 eV. In five defects' cells, a cutoff of 600 eV or four k-points moved r²SCAN's shifts by at most 0.01 eV, or 2% of their mean size. Between gases, such shifts were within about 5% of those of PySCF with all electrons, though each metal had only two or three gases. No larger cell was tried, and no second code has repeated a film.", "lab_check": "Against hydroxyls' measured O 1s shifts in eight crystalline hydroxides and oxyhydroxides, r²SCAN's were 14% (0.16 eV) off on average, mostly too small, which passes our bar of 25%. LAK's and HSE06's were 12% off. In amorphous InGaZnO₄, ZnGa₂O₄ and ZnAl₂O₄, seven separations of O 1s from a metal's line, less the same in that metal's own oxide, were 92% (0.23 eV) off in r²SCAN, which misses that bar, though the sources themselves scatter by 0.1 to 0.3 eV. The shifts of metal–metal bonds in GaSe and InSe had the right sign and were 33% too small, but are too few for a test. No shift at a vacancy or a hydride was checked.", "series": "XPS shifts: added H atoms in amorphous In–Ga oxide (In:Ga = 3:1)", "cell": {"name": "cell 2, site 136", "atoms_with_no_defect": "In54 Ga18 O108", "side_Å": 13.36, "film's_density_g/cm³": 6.51}, "charge": "−1", "hydrogen_is": "a hydroxyl", "atoms_within_4_Å_of_the_defect_or_described_below,_by_their_numbers_in_this_cell,_xyz_in_Å": "H 180: 0.00 0.00 0.00; O 119: -0.38 -0.80 -0.43; O 173: 0.52 1.65 0.53; In 51: -1.47 1.56 1.26; In 46: 0.93 -1.07 -2.05; O 141: -1.81 -0.53 1.77; O 91: 1.80 -0.93 1.88; In 12: -2.52 -1.25 0.01; O 136: -2.53 1.07 -0.62; In 4: -0.16 -1.36 2.62; O 143: 1.92 0.81 -2.13; In 41: 1.12 2.69 -1.17; Ga 63: -1.80 1.21 -2.33; O 140: -0.09 0.92 3.08; In 16: 1.79 1.45 2.24; O 114: -0.88 -0.05 -3.26; In 30: 1.86 -2.83 0.39; O 170: 0.01 -3.28 1.42; O 107: -0.68 2.68 -2.37; O 132: -0.38 -2.71 -2.46; In 52: 4.12 -1.69 -1.42", "about_this_form": ["In r²SCAN this form's highest filled level lies over the conduction edge or within 0.3 eV of it, so in a larger cell the band may take its electrons.", "Its H is bonded as at charge +1, and metals nearby trap the two further electrons. Except in Ga-rich films with no In, such forms nearly always lie over their site's form at +1 in HSE06, even with the Fermi level at the conduction edge.", "The film doesn't go back once this defect is undone, so its changes include a lasting rearrangement."], "atoms": [{"line": "O 1s of atom 119", "is": "a hydroxyl's O", "neighbours_(and_how_many_O_each_metal_has)": "In at 2.10 Å (5 O), In at 2.24 Å (6 O); H at 0.982 Å", "from_the_defect_Å": 0.98, "in_the_perfect_film": "In at 2.03 Å (5 O), In at 2.05 Å (6 O), In at 2.07 Å (5 O)", "moved_from_there_Å": 2.92, "initial-state_shift_in_r²SCAN_eV": 0.06, "of_which_the_change_from_the_perfect_film_eV": 0.38, "shift_with_the_hole_eV": {"r²SCAN": 0.56, "LAK": 0.66, "HSE06": 0.53}}, {"line": "In 3d of atom 30", "is": "a metal with a share of the trapped electrons", "neighbours": "O at 2.17, 2.25, 2.26, 2.28 and 2.42 Å; nearest metal In at 3.11 Å", "from_the_defect_Å": 3.41, "in_the_perfect_film": "O at 2.05, 2.14, 2.18, 2.21, 2.27 and 2.29 Å; nearest metal In at 3.06 Å", "moved_from_there_Å": 0.29, "s_electrons_gained_in_r²SCAN": 0.08, "initial-state_shift_in_r²SCAN_eV": 0.43, "of_which_the_change_from_the_perfect_film_eV": 0.76, "shift_with_the_hole_eV": {"r²SCAN": -0.29, "LAK": -0.28, "HSE06": -0.33}}, {"line": "In 3d of atom 52", "is": "a metal with a share of the trapped electrons", "neighbours": "O at 2.10, 2.13, 2.21 and 2.21 Å; nearest metal In at 3.11 Å", "from_the_defect_Å": 4.67, "in_the_perfect_film": "O at 2.07, 2.09, 2.10, 2.26 and 2.27 Å; nearest metal In at 3.27 Å", "moved_from_there_Å": 0.16, "s_electrons_gained_in_r²SCAN": 0.06, "initial-state_shift_in_r²SCAN_eV": 0.42, "of_which_the_change_from_the_perfect_film_eV": 0.36, "shift_with_the_hole_eV": {"r²SCAN": -0.19, "LAK": -0.21, "HSE06": -0.19}}], "other_atoms_within_4_Å": {"columns": "the atom (and its neighbours), its distance from the defect in Å, its initial-state shift in r²SCAN, and the change in that from the perfect film, in eV", "rows": ["O 173 (In3) 1.81 0.11 0.46", "In 51 (6 O) 2.49 0.10 0.49", "In 46 (5 O) 2.49 -0.09 -0.01", "O 141 (In4, was In3) 2.58 -0.28 0.11", "O 91 (In4) 2.77 0.09 0.27", "In 12 (6 O, was 5 O) 2.82 0.01 0.07", "O 136 (In3Ga) 2.82 0.46 -0.14", "In 4 (5 O, was 6 O) 2.96 0.30 0.24", "O 143 (In3) 2.98 -0.49 0.04", "In 41 (5 O) 3.14 0.02 0.24", "Ga 63 (4 O) 3.19 0.37 -0.02", "O 140 (In4) 3.21 -0.33 -0.18", "In 16 (6 O) 3.22 0.12 -0.08", "O 114 (In3Ga) 3.37 0.26 -0.37", "O 170 (In4) 3.58 -0.09 0.07", "O 107 (In3Ga) 3.64 0.21 0.01", "O 132 (In3) 3.67 -0.35 -0.13"]}, "initial-state_shifts_in_r²SCAN_of_the_cell's_107_O_other_than_a_hydroxyl's": {"mean_change_from_the_perfect_film_of_the_10_within_4_Å_eV": 0.02, "greatest_eV": {"here": 0.77, "at_the_same_sites_in_the_perfect_film": 0.83}, "number_over_+0.8_eV": {"here": 0, "at_the_same_sites_in_the_perfect_film": 1}}, "rough_addition_to_the_shifts_beside_the_defect_if_it_were_alone,_with_no_background_or_free_carriers,_as_a_point_charge_in_the_film's_calculated_static_permittivity_eV": -0.17, "mean_seconds_for_one_hole_on_16_vCPUs,_with_the_last_two_starting_from_r²SCAN's_orbitals": {"the start in PBEsol": 279, "r²SCAN": 373, "LAK": 541, "HSE06": 2516}, "run_times": ["r²SCAN ground state, with core levels and field gradients, in VASP, 2 runs (180 to 181 atoms): 630 to 739 s each on 16 vCPUs (AMD EPYC).", "single points with a core hole in r²SCAN, then LAK, then HSE06, in VASP, 3 runs (181 atoms): 3,189 to 4,319 s each on 16 vCPUs (Intel Xeon).", "LAK ground state, with core levels and field gradients, in VASP (181 atoms): 941 s on 16 vCPUs (AMD EPYC).", "HSE06 ground state, with core levels and field gradients, in VASP (181 atoms): 3,056 s on 16 vCPUs (Intel Xeon)."]}